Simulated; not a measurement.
{"formula": "Bi4Te3Se3", "space_group": "R3m", "property": "refractive index and optical absorption", "method": {"name": "r²SCAN with spin–orbit coupling, by independent particles, with the shift that would give HSE06's gap without the coupling, and without excitons, local fields or phonons", "program": "dft", "known_error": "In our tests it missed 15 measured gaps of compounds of Tl, Pb or Bi by 0.4 eV on average, mostly too low, and eight refractive indices were 4% too high."}, "notes": ["Each transition is smeared by 0.1 eV, which limits how well an onset is placed.", "The remaining notes are on the crystal's structure and ground state.", "The ground state's two gaps alone don't show whether spin–orbit coupling has inverted the bands.", "Without spin–orbit coupling, the gap in r²SCAN+rVV10 of a compound of Pb, Bi or Po can be far wider than the real one, as it is in PbTe and Bi₂Te₃.", "With spin–orbit coupling a gap in r²SCAN+rVV10 is usually too narrow, unless the bands are inverted, so it needn't be nearer the real one than the gap without."], "caution": "Some of these results are doubtful; see the notes after them.", "structure": {"cell": {"a": 4.264, "c": 60.932}, "sites": [["Bi", "3a", 0, 0, 0], ["Bi", "3a", 0, 0, 0.1012], ["Bi", "3a", 0, 0, 0.4961], ["Bi", "3a", 0, 0, 0.6054], ["Te", "3a", 0, 0, 0.1919], ["Te", "3a", 0, 0, 0.6957], ["Te", "3a", 0, 0, 0.9095], ["Se", "3a", 0, 0, 0.3024], ["Se", "3a", 0, 0, 0.4101], ["Se", "3a", 0, 0, 0.7985]], "relaxed_in": "r²SCAN+rVV10", "starting_structure": "a calculated one from the Materials Project"}, "values": {"refractive_index_at_long_wavelengths": 5.5, "electronic_permittivity": 30.3, "refractive_index_at_589_nm": 5.06, "refractive_index_at_589_nm_by_polarisation": {"across c": 4.76, "along c": 5.67}, "birefringence_at_long_wavelengths": 0.94, "birefringence_at_589_nm": 0.912, "abbe_number": null, "onset_of_direct_absorption_at_1_per_μm_eV": 0.31, "onset_above_band_gap_eV": 0.01, "onset_of_direct_absorption_at_10_per_μm_eV": 0.98, "direct_absorption_at_589_nm_per_μm": 72, "efficiency_of_an_ideal_solar_cell_0.5_μm_thick_by_direct_absorption_percent": 5.0}, "ground_state": {"method": "r²SCAN+rVV10", "program": "dft", "energy_above_hull_meV_per_atom": 1, "magnetic_order": "none"}, "notes_on_the_results": {"notes": ["Every transition is moved up by 0.15 eV, which without the coupling would make the least direct gap 0.63 eV, as in HSE06. The coupling narrows r²SCAN's least direct gap by 0.32 eV, to 0.16 eV, which the shift makes 0.31 eV. It narrows r²SCAN's band gap by 0.33 eV, and the same change turns the 0.63 eV in HSE06 into 0.30 eV.", "The polarisations' onsets lie close together: their spread, from where one reaches 1 per μm to where all do, is 0.04 eV.", "Up to 7 eV, the mean ε₂, smoothed, has a peak of 34 at 2.2 eV.", "Light of 589 nm lies above the direct gap, so the index there is the real part of a complex one, which we haven't tested and which can change fast with the wavelength. The mean index doesn't rise from 656 nm to 486, where it is 5.54 and 3.59, so it has no Abbe number.", "Sunlight (AM1.5G) offers 69.0 mA/cm² above the band gap of 0.30 eV, of which a film 500 nm thick on a mirror, with no reflection at its front, absorbs 68.5. With only the radiative loss of a perfect absorber with that gap, a film's efficiency would be 5.0%.", "Without the coupling, by the same functional and shift, absorption would reach 1 per μm at 0.91 eV, which is 0.28 eV above its band gap of 0.63 eV; the spread between polarisations would be 0.15 eV; at 589 nm the absorption would be 39 per μm and the index 6.27; a film's efficiency would be 16.9%.", "Local fields would lower the index and the absorption most for light polarised perpendicular to its layers. In our tests on four layered semiconductors, that index less the one within the layers was 0.2 to 0.6 too high, so a large birefringence may be half the real one, and a small one many times too small or of the wrong sign. The coupling could be strong enough here to have inverted the bands, which this crystal's symmetry wouldn't show. If it has, this isn't an ordinary insulator's spectrum.", "HSE06's own gap with the coupling is 0.16 eV, where this spectrum takes 0.30."]}, "run_times": {"this_property": ["r²SCAN single point, 2 runs (10 atoms): 17 s (169 k-points) and 19 s (49 k-points) on 4 vCPUs.", "r²SCAN single point with band energies, 2 runs (10 atoms, 100 k-points): 13 s (bands at 7 k-points) and 29 s (bands at 55 k-points) on 4 vCPUs (AMD EPYC).", "HSE06 single point with band energies (10 atoms, 49 k-points, bands at 1 k-point): 46 s on 16 vCPUs (AMD EPYC).", "r²SCAN+SOC single point with band energies (10 atoms, 49 k-points, with a search for the band edges over many further k-points): 44 s on 16 vCPUs (AMD EPYC).", "r²SCAN+SOC ground state and band symmetries (10 atoms, 6×6×6 k-mesh): 1.9 min on 16 vCPUs (AMD EPYC).", "r²SCAN+SOC single point with independent-particle optics (10 atoms, 121 k-points, 3,267-point k-mesh for the optics, 112 empty bands): 20 min on 32 vCPUs (AMD EPYC).", "r²SCAN single point with independent-particle optics (10 atoms, 121 k-points, 3,267-point k-mesh for the optics, 56 empty bands): 5.2 min on 16 vCPUs (AMD EPYC).", "r²SCAN single point with independent-particle optics (10 atoms, 128 k-points, 56 empty bands): 13 min on 4 vCPUs (AMD EPYC).", "Together these used 14 vCPU-hours."]}}